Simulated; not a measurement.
{"formula": "Y11Ni4In9", "space_group": "Cmmm", "property": "Bader charges", "method": {"name": "r²SCAN, with Bader's analysis of the density", "program": "our DFT code", "known_error": "In our tests on over 100 crystals, our DFT code's and VASP's mean charges of an element differed by 0.01 e in the median, and by about 0.3 e at most, in perchlorates, where our DFT code's match a calculation with all the electrons."}, "notes": ["Sites are numbered by element in the order of the structure's list, and are given only where an element's atoms differ by 0.05 e or more.", "A Bader charge is not an oxidation state: in a salt it's usually smaller, and in an alloy it also counts how the atoms share the space.", "Our own script averages the atoms' charges, and gives any maximum of the density on a bond between two like atoms of a non-metal or metalloid to those atoms.", "Electrons between the atoms, as in an electride, count as an atom's unless the density has a maximum there."], "values": {"mean_charges_e": {"Y": 1.48, "Ni": -1.43, "In": -1.18}, "charges_of_unlike_sites_e": {"Y1": 1.4, "Y2": 1.58, "Y3": 1.4, "Y4": 1.58, "Y5": 1.45, "In1": -0.93, "In2": -1.2, "In3": -1.21}, "mean_basin_volumes_Å3": {"Y": 17.4, "Ni": 22.2, "In": 32.0}}, "structure": {"cell": {"a": 14.408, "b": 21.645, "c": 3.638}, "sites": [["Y", "2a", 0, 0, 0], ["Y", "4g", 0.3124, 0, 0], ["Y", "4i", 0, 0.1611, 0], ["Y", "4i", 0, 0.3746, 0], ["Y", "8p", 0.2477, 0.1686, 0], ["Ni", "8q", 0.1522, 0.3987, 0.5], ["In", "2c", 0.5, 0, 0.5], ["In", "8q", 0.1044, 0.2642, 0.5], ["In", "8q", 0.149, 0.0707, 0.5]], "relaxed_in": "r²SCAN", "starting_structure": "a calculated one from the Materials Project"}, "ground_state": {"method": "r²SCAN", "program": "our DFT code", "energy_above_hull_meV_per_atom": 0, "magnetic_order": "none"}, "run_times": {"this_property": ["Our DFT code, r²SCAN single point with Bader charges (24 atoms, 168 k-points, spin-polarised): 2.1 min on 16 vCPUs (AMD EPYC)."]}}